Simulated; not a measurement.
{"formula": "PtSi3P2", "space_group": "P1", "property": "dielectric response", "method": {"name": "r²SCAN perturbation theory, at 0 K", "program": "dft"}, "notes": ["In our tests on crystals that have gaps under 1.5 eV and no Pb or Bi, the electronic permittivity was up to 40% off.", "The indices and the reflectance, at normal incidence, hold well below the gap and above the vibrations, and the polarisability is by Clausius and Mossotti's relation. A single permittivity is a mean over directions, and the single index and the reflectance follow from the mean electronic permittivity. The principal indices are listed lowest first, and the birefringence is their spread.", "Tensors have x along a and y in the plane of a and b, and a Born tensor is that of the atom at its site's listed position, with a row for each direction of the field. An element's sites are numbered in the structure's order.", "The listed frequencies are harmonic, at Γ and transverse, with each degenerate set given once. Stability away from Γ wasn't calculated.", "The static permittivity is for a cell that keeps its shape, so it leaves out any part from a piezoelectric strain.", "The values leave out spin–orbit coupling."], "caution": "Some of these results are doubtful; see the notes after them.", "values": {"static_permittivity": 18.2, "electronic_permittivity": 16.3, "ionic_permittivity": 1.88, "refractive_index": 4.04, "principal_refractive_indices": [3.907, 4.091, 4.125], "birefringence": 0.218, "reflectance_below_the_gap": 0.364, "electronic_polarisability_Å3_per_formula_unit": 20.5, "static_permittivity_tensor": [[17.8, -0.6, 0.3], [-0.6, 18.3, 0.2], [0.3, 0.2, 18.6]], "electronic_permittivity_tensor": [[15.7, -0.6, 0.3], [-0.6, 16.7, 0.1], [0.3, 0.1, 16.7]], "born_charges_e": [{"site": "Pt1", "mean": -2.77, "tensor": [[-3.13, -0.01, 0.37], [0, -2.57, -0.1], [0.21, -0.08, -2.62]]}, {"site": "Pt2", "mean": -2.89, "tensor": [[-3.32, -0.21, -0.03], [-0.1, -2.3, -0.19], [-0.08, 0.07, -3.05]]}, {"site": "Si1", "mean": 1.8, "tensor": [[1.78, 0.16, 0.32], [0.16, 1.99, 0.05], [0.36, -0.09, 1.64]]}, {"site": "Si2", "mean": 2.29, "tensor": [[2.43, -0.24, 0.27], [-0.49, 2.13, 0.16], [0.22, 0.1, 2.32]]}, {"site": "Si3", "mean": 1.62, "tensor": [[2.0, -0.13, -0.62], [-0.3, 1.43, -0.51], [-0.55, -0.45, 1.42]]}, {"site": "Si4", "mean": 1.6, "tensor": [[1.57, -0.16, -0.03], [-0.11, 1.49, 0.09], [-0.06, 0.1, 1.73]]}, {"site": "Si5", "mean": 0.95, "tensor": [[0.92, 0.27, 0.1], [0.18, 0.71, 0.13], [0.05, 0.02, 1.21]]}, {"site": "Si6", "mean": 2.12, "tensor": [[1.67, -0.06, 0.05], [0.16, 2.47, 0.13], [-0.01, 0.34, 2.23]]}, {"site": "P1", "mean": -1.02, "tensor": [[-0.77, 0, -0.07], [0.26, -1.1, 0.02], [-0.31, 0.25, -1.2]]}, {"site": "P2", "mean": -1.17, "tensor": [[-0.86, -0.11, -0.02], [0.13, -1.45, 0.06], [0.17, -0.15, -1.2]]}, {"site": "P3", "mean": -1.46, "tensor": [[-1.2, 0.33, -0.28], [-0.04, -1.46, 0.09], [-0.2, 0.19, -1.71]]}, {"site": "P4", "mean": -1.06, "tensor": [[-1.07, 0.16, -0.08], [0.14, -1.34, 0.07], [0.19, -0.31, -0.77]]}], "infrared_active_frequencies_cm-1": [114, 127, 150, 170, 178, 188, 209, 221, 229, 244, 250, 261, 277, 285, 292, 301, 318, 330, 346, 397, 399, 420, 427, 449, 454, 457, 472, 474, 480, 486, 495, 501, 517], "permittivity_that_each_adds": [0.0, 0.0, 0.0, 0.0, 0.16, 0.16, 0.14, 0.01, 0.29, 0.01, 0.04, 0.01, 0.02, 0.03, 0.05, 0.02, 0.01, 0.01, 0.17, 0.0, 0.01, 0.09, 0.05, 0.03, 0.05, 0.03, 0.01, 0.03, 0.02, 0.13, 0.06, 0.1, 0.15], "other_optical_frequencies_cm-1": [], "highest_polar_longitudinal_frequency_cm-1": 525}, "structure": {"cell": {"a": 4.868, "b": 5.502, "c": 8.104, "alpha": 91.51, "beta": 93.48, "gamma": 108.03}, "sites": [["Pt", "1a", 0, 0, 0], ["Pt", "1a", 0.1471, 0.283, 0.442], ["Si", "1a", 0.2045, 0.7375, 0.8379], ["Si", "1a", 0.3245, 0.0389, 0.2457], ["Si", "1a", 0.5012, 0.3092, 0.6743], ["Si", "1a", 0.7083, 0.6155, 0.1107], ["Si", "1a", 0.8134, 0.2471, 0.1961], ["Si", "1a", 0.8156, 0.8932, 0.5152], ["P", "1a", 0.339, 0.403, 0.9203], ["P", "1a", 0.4431, 0.682, 0.3273], ["P", "1a", 0.6423, 0.9778, 0.7593], ["P", "1a", 0.9427, 0.5554, 0.6046]], "relaxed_in": "r²SCAN", "starting_structure": "a calculated one from the Materials Project"}, "ground_state": {"method": "r²SCAN", "program": "dft", "energy_above_hull_meV_per_atom": 0, "magnetic_order": "none"}, "notes_on_the_results": {"notes": ["The k-mesh may be coarse for the vibrations. It wasn't refined further, since a small error in their forces would change the static permittivity by under 4%.", "The least direct gap is only 1.35 eV in r²SCAN, whose gaps are usually too narrow, so the electronic permittivity and the figures that follow from it may be too large. In our tests r²SCAN's ε∞ was 7% above measurement in GaAs, but 29% in Cu₂O, whose band edge has d states.", "Of the 1.88 that the ions add to the mean permittivity, 0.29 comes from the vibration at 229 cm⁻¹ (kinetic energy 62% Si, 23% Pt and 15% P), 0.17 from that at 346 cm⁻¹ (87% Si) and 0.16 from that at 178 cm⁻¹ (36% Si, 35% P and 29% Pt). The polar vibrations' mean frequency, weighted by what each adds and taken over inverse squares, is 269 cm⁻¹.", "The lowest optical vibration's kinetic energy is 88% Pt, and the highest one's 67% Si and 32% P.", "The remaining notes are on the crystal's structure and ground state.", "At its size, the gap in r²SCAN is typically 20 to 40% too narrow, by our tests, and can be under half the real one."], "on_the_method": {"known_error": "In our tests against measurements, in r²SCAN, electronic permittivities over 5, in transition metals' compounds, were typically 16% too high (12 crystals), and static ones under 20 in those compounds were 13% off (10, mostly measured at room temperature)."}}, "run_times": {"this_property": ["r²SCAN DFPT Γ-point phonons, permittivity and Born charges with their ground state (12 atoms, 120 k-points, further k-points of its own for the field's response): 2.0 min on 16 vCPUs (AMD EPYC)."]}}